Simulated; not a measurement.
{"formula": "FrSc(SeO4)2", "space_group": "P-3", "property": "point defect", "of": {"defect": "Hf on Sc's site"}, "method": {"name": "r²SCAN supercell at one k-point, searched from several starting structures in PBEsol, corrected for its size, and set against HSE06's band edges", "program": "VASP 6.6.1, with our DFT code for the band edges and the permittivity, and pydefect 0.10.1 for the correction", "known_error": "Twenty donors' levels were 0.15 eV from measured ones on average, but the seven deeper than 0.1 eV were 0.4 off and the worst 1.4; formation energies were 0.5 eV off for Schottky and Frenkel pairs, nearly all in halides, and a like calculation of neutral oxygen vacancies was 0.8 eV off."}, "notes": ["Charges from +1 to −3 were calculated, in a supercell of 48 atoms whose images lie 10.5 Å apart. There, at one mean-value k-point, away from Γ, VASP relaxed 18 defect structures with PBEsol, and then, with r²SCAN, the best at each charge that the defect held. A relaxation stops, often at its first step in the second functional, once it is predicted to gain under 4 meV more in the first or 8 meV in the second, and that gain is counted. One that runs out of steps may have up to 50 meV left. The size correction (after Kumagai and Oba) uses a static permittivity of 7.2 to 7.3 by axis.", "The band edges are HSE06's, by our DFT code, 6.2 eV apart. Aligned by the mean electrostatic potential, HSE06's valence-band top lies 0.83 eV below r²SCAN's, and its conduction-band bottom 0.55 eV above r²SCAN's, whose gap is 4.83 eV with the supercell's settings. These values leave out spin–orbit coupling, which narrows the ground state's gap by 0.04 eV. Unless it is said below, a deep level stays put while those edges move, so its depth changes by that edge's shift.", "Only the nearest neighbours are listed, so longer bonds may be left out.", "The remaining notes are on the crystal's structure and ground state.", "Nearly all the compounds of Fr from which the hull is built are copies of like elements' compounds, so a missing competing phase is likelier than usual.", "The gap in r²SCAN is typically 20 to 30% too narrow, by our tests."], "caution": "Some of these results are doubtful; see the notes after them.", "values": {"stable_charges": null, "transition_levels": null}, "structure": {"cell": {"a": 5.263, "c": 9.144}, "sites": [["Fr", "1a", 0, 0, 0], ["Sc", "1b", 0, 0, 0.5], ["Se", "2d", "1/3", "2/3", 0.304], ["O", "2d", "1/3", "2/3", 0.1271], ["O", "6g", 0.0678, 0.3486, 0.3646]], "relaxed_in": "r²SCAN", "starting_structure": "a guess, made by putting other elements into another crystal's structure, with its cell estimated from like compounds, by learned potentials and a fit to DFT's volumes"}, "ground_state": {"method": "r²SCAN", "program": "our DFT code", "energy_above_hull_meV_per_atom": 0, "magnetic_order": "none"}, "notes_on_the_results": {"notes": ["The defect's levels aren't settled, since at a charge of −3 the whole cell rearranged. Started from the same rearrangement, the perfect supercell gains nothing that matters in PBEsol, so the rearrangement is the defect's own, and reaches too far for this cell.", "The study goes on without counting those runs of the defect, so none of the numbers below is settled. As the Fermi level rises through the gap, the defect's charge goes from +1 to −1, then −2, then −3. (+1/−1) isn't settled: at a charge of 0, the search for a trapped electron found only one that has at most a quarter of its orbital on any one atom, and whose depth this method can't give. Such a carrier can still be a small polaron that one atom shares with its neighbours. By r²SCAN or r²SCAN+rVV10, with the self-interaction taken out, most that we examined had over two thirds of their orbital on seven atoms. Whatever that state's energy, the charges +1 and −1 cross 3.91 eV above the valence-band top and 2.30 eV below the conduction-band bottom, so the donor level is at least that deep. The charge of −1 may not be stable at all, since the state at a charge of 0 may lie lower. (−1/−2) lies 5.53 eV above the valence-band top and 0.68 eV below the conduction-band bottom. (−2/−3) lies 5.68 eV above the valence-band top and 0.53 eV below the conduction-band bottom.", "At a charge of +1, it has 6 O at 2.05 Å, where Sc had 6 O at 2.09 Å. At a charge of −1, it has 6 O at 1.95 to 2.12 Å, where Sc had 6 O at 2.09 Å, and lies 0.4 Å off the site, and one O atom has moved 1.6 Å off its site. At a charge of −2, with one unpaired electron and 77% of the atoms' spin on two O and one Se, it has 6 O at 1.95 to 2.17 Å, where Sc had 6 O at 2.09 Å, and lies 0.4 Å off the site, and one O atom has moved 1.6 Å off its site. At a charge of −3, it has 5 O at 1.86 to 2.24 Å, where Sc had 6 O at 2.09 Å (of which 1 O is now 2.31 Å away), and lies 0.4 Å off the site, and 2 O atoms have moved 1.2 Å off their sites.", "Formation energy, not settled: 0.63 eV with the Fermi level in mid-gap (−2.48 eV at the valence-band top and −2.08 eV at the conduction-band bottom), with chemical potentials, counted from the elements at 0 K, of −10.33 eV for Hf and −9.24 eV for Sc, in equilibrium with solid Fr₂SeO₄ (structure by analogy), solid HfO₂ from the Materials Project, solid Hf(SeO₃)₂ (structure by analogy) and solid FrSc(SeO₃)₂ (structure by analogy). By these energies the crystal can't form from O₂ at 1000 K and 1 bar (−1.10 eV for O), so the growth that needs the least of that gas is taken, whether or not it is the best. Where the energy is below zero, the defect would form until it had moved the Fermi level.", "At a charge of −2 the defect can capture a hole from the valence-band top, which frees 5.53 eV. Its luminescence isn't settled, since its levels aren't, so these numbers are only for information. The atoms then move, by 4.4 amu^½ Å in mass-weighted distance, and give 2.24 eV to phonons, so the emission peaks at 3.29 eV. Of that relaxation, 0.49 eV is the correction for the cell's size, mostly for the ions' polarisation beyond it. The motion and its forces are only those within the cell. By the forces that set off that motion, the phonons' mean energy is 51 meV, and so the Huang–Rhys factor is 44. That makes the band 0.80 eV wide at half its height in the cold, and 0.92 eV at 300 K. The two states' parabolas cross 1.2 eV up, which is the classical barrier to capture without light. Any error in HSE06's gap passes into these energies.", "At a charge of +1, −2 and −3 at least one starting structure didn't settle, or rearranged the whole cell, and is left out. Where Hf has a partly filled d or f shell, its levels are less sure, since r²SCAN misplaces such a shell.", "These further numbers aren't settled. A state at a charge of 0 isn't counted, since a carrier might trap itself more deeply. Another state at a charge of −3 isn't counted, since the whole cell rearranged. If they are counted, then by r²SCAN's own states, at +1, 0, −1, −2 and −3, the metastable (+1/0) lies 1.80 eV below the conduction-band bottom, and (−1/−3) lies 1.79 eV below the conduction-band bottom. At a charge of 0 the search for a trapped electron found one that is bound by 2.40 eV, but only 24% of it lies on its leading atom. The distortion that traps the electron costs 2.15 eV, so that its light would peak at 1.67 eV."]}, "run_times": {"this_property": ["Our DFT code, r²SCAN single point (12 atoms, 48 k-points): 10 s on 4 vCPUs (Intel Xeon).", "Our DFT code, HSE06 single point (12 atoms, 32 k-points): 19 s on 16 vCPUs (AMD EPYC).", "Our DFT code, r²SCAN single point with band energies (12 atoms, 144 k-points, bands at 4 k-points): 18 s on 4 vCPUs (Intel Xeon).", "Our DFT code, r²SCAN DFPT Γ-point phonons, permittivity and Born charges with their ground state (12 atoms, 48 k-points, 4×4×4 k-mesh for the field's response in a reduced basis, 128-point k-mesh for the sum of the electric susceptibility): 4.0 min on 16 vCPUs (Intel Xeon).", "pydefect, finite-size charge corrections, 26 runs: 1 to 4 s each on 4 vCPUs, summing to 55 s.", "Its runs, timed or not, include those on the perfect crystal, and any on an element, but not those behind its hull of competing phases."]}}